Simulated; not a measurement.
{"formula": "Rb2MgBr4", "space_group": "I4/mmm", "property": "band gap under pressure", "method": {"name": "r²SCAN+rVV10, from cells of slightly less and more volume with the shape and atoms relaxed, at 0 K", "program": "dft", "known_error": "In our tests of r²SCAN on nine mostly stiff crystals without moments, the gap's dE/d ln V was on average 1.0 eV from the measured one and its dE/dP 7 meV per GPa, though a soft crystal's error per GPa can be many times that."}, "notes": ["The remaining notes are on the crystal's structure and ground state.", "The gap of a halide in r²SCAN+rVV10 is typically 25 to 35% too narrow, by our tests."], "caution": "The crystal's structure or ground state is in some doubt; see the notes after the results.", "structure": {"cell": {"a": 5.262, "c": 16.884}, "sites": [["Rb", "4e", 0, 0, 0.3584], ["Mg", "2a", 0, 0, 0], ["Br", "4c", 0, 0.5, 0], ["Br", "4e", 0, 0, 0.1586]], "relaxed_in": "r²SCAN+rVV10", "starting_structure": "a calculated one, made by putting other elements into a structure from the Materials Project or the Crystallography Open Database and relaxing it with the learned potential PET-OMat"}, "values": {"gap_slope_with_pressure_meV_per_GPa": 178, "gap_slope_with_log_volume_eV": -3.79, "least_direct_gap_slope_with_log_volume_eV": -3.76, "hydrostatic_bulk_modulus_GPa": 21.3}, "ground_state": {"method": "r²SCAN+rVV10", "program": "dft", "energy_above_hull_meV_per_atom": 8, "band_gap_eV": 4.54, "magnetic_order": "none"}, "notes_on_the_results": {"notes": ["With 2% less and more volume (steps of 0.02 in ln V), and the shape and atoms relaxed, the pressure changes by +0.45 and −0.40 GPa, which is a bulk modulus of 21.3 GPa. Each 1% of volume changes a by 0.35% and c by 0.30%.", "The r²SCAN+rVV10 gap changes by +78 meV when squeezed and by −74 meV when stretched, so dE/d ln V is −3.79 eV and dE/dP is 178.3 meV per GPa.", "The least direct gap changes by +77 meV when squeezed and by −73 meV when stretched, so its dE/d ln V is −3.76 eV and its dE/dP is 176.9 meV per GPa.", "The remaining notes are on the crystal's structure and ground state.", "Learned potentials relaxed some other structures of this formula and put them higher, and DFT didn't calculate them, so one may still be lower."]}, "run_times": {"this_property": ["r²SCAN+rVV10 relaxation in a fixed cell, 5 runs (7 atoms, 147 k-points): from 16 s (1 step) to 22 s (4 steps) on 4 vCPUs (Intel Xeon), summing to 91 s.", "r²SCAN+rVV10 single point with band energies, 3 runs (7 atoms, 36 k-points): from 9 s (bands at 18 k-points) to 10 s (bands at 30 k-points) on 4 vCPUs (Intel Xeon), summing to 29 s.", "Together these used 8.0 vCPU-minutes."]}}